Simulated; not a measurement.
{"formula": "Cu2TiSe3", "space_group": "P2_1/m", "property": "effective masses", "method": {"name": "r²SCAN+rVV10 without spin–orbit coupling or phonons, as the bare bands' conductivity masses, averaged over each edge's carriers at 300 K", "program": "The DFT code and BoltzTraP2 26.3.1"}, "notes": ["A carrier's mass is the harmonic mean over directions.", "The distance to the next band is the least at one k-point, among the states within 0.1 eV of the edge.", "Coordinates of k are in the reciprocal axes of the conventional cell.", "The remaining notes are on the crystal's structure and ground state.", "r²SCAN+rVV10 puts Cu's and Ag's filled d levels too high, so such a compound's gap is typically 0.6 to 1.1 eV too narrow, and can close."], "caution": "Some of these results are doubtful; see the notes after them.", "structure": {"cell": {"a": 6.97, "b": 3.629, "c": 9.771, "beta": 101.32}, "sites": [["Cu", "2e", 0.059, 0.25, 0.4263], ["Cu", "2e", 0.5939, 0.25, 0.0813], ["Ti", "2e", 0.2386, 0.25, 0.7089], ["Se", "2e", 0.5727, 0.25, 0.827], ["Se", "2e", 0.7169, 0.25, 0.4812], ["Se", "2e", 0.9388, 0.25, 0.1765]], "relaxed_in": "r²SCAN+rVV10", "starting_structure": "a calculated one from the Alexandria database"}, "values": {"electron_mass_mₑ": 0.78, "electron_masses_by_direction_mₑ": {"along b": 0.32, "at 3° from c": 2.1, "at 3° from the normal to the bc plane": 5.3}, "electron_mass_within_layers_mₑ": 0.57, "electron_density_of_states_mass_mₑ": 1.8, "effective_density_of_conduction_states_at_300_K_per_cm3": 6.2e+19, "conduction_bottom_at": "near k = (0.15, 0, −0.4)", "distance_to_the_next_conduction_band_eV": 0.03, "hole_mass_mₑ": 1.0, "hole_masses_by_direction_mₑ": {"along b": 0.35, "at 19° from a": 21, "at 19° from the normal to the ab plane": 30}, "hole_mass_within_layers_mₑ": 0.7, "hole_density_of_states_mass_mₑ": 3.0, "effective_density_of_valence_states_at_300_K_per_cm3": 1.3e+20, "valence_top_at": "zone-boundary point k = (0.5, 0, 0)", "distance_to_the_next_valence_band_eV": 0.2}, "ground_state": {"method": "r²SCAN+rVV10", "program": "dft", "energy_above_hull_meV_per_atom": 32, "magnetic_order": "none"}, "notes_on_the_results": {"notes": ["The gap of these bands, 0.26 eV, is well under HSE06's with spin–orbit coupling, 0.90, so their edges may be other states than the real ones, or have other shapes.", "The remaining notes are on the crystal's structure and ground state.", "The crystal lies 32 meV per atom above another structure of this formula, one built by analogy with a form of Cu₂TiTe₃, in space group C2/m."], "on_the_method": {"known_error": "These bands' gap is far from HSE06's, which our tests don't cover, and a light band's mass can then be off by a factor of two or more."}}, "run_times": {"this_property": ["r²SCAN+rVV10 single point with band energies, 6 runs (12 atoms, 100 k-points): from 9 s (bands at 64 k-points) to 19 s (bands at 320 k-points) on 16 vCPUs (AMD EPYC), summing to 87 s.", "r²SCAN+rVV10 single point with band energies (12 atoms, 100 k-points, bands at 1 k-point): 18 s on 4 vCPUs (AMD EPYC).", "BoltzTraP2, band interpolation and Boltzmann transport (12 atoms, 5 bands, 626 irreducible k-points): 39 s on 4 vCPUs (AMD EPYC).", "Together these used 27 vCPU-minutes."]}}